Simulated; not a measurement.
{"material": "PdSb₂ on AlSb(110)", "family": "metallic compounds on III–V and II–VI semiconductors", "design": {"semiconductor": "AlSb", "face": "(110)", "contact": "PdSb2"}, "name": "PdSb₂ on AlSb(110)", "semiconductor": "AlSb", "semiconductor_face": "(110)", "contact": "PdSb2", "contact_structure": "relaxed from COD 9012347", "contact_space_group": "Pa-3", "spin": "none, so any magnetic order is left out", "terminating_element": null, "segregated_element": null, "method": "Periodic cells of alternating semiconductor and contact, each with two interfaces and its own orientation of the contact, which takes the strain. The learned potential PET-MAD chose each cell's endings and arrangement. Our DFT code then relaxed all but the semiconductor's middle in r²SCAN (PAW, 480 eV). A barrier joins r²SCAN's Fermi level to the bulk's HSE06 band edges through the electrostatic potential in that middle, with spin–orbit coupling in the valence edge. It and the interface energy are means of the cell's two interfaces. The interface energy is against the bulk semiconductor and the strained contact, whose strain energy is the learned potential's, at the chemical potentials given, which are in the middle of any range that is left free, and against the pure element for any added atoms. That with no reservoir has each cell at the potentials that favour it least, of those that the two crystals allow. A relaxation has settled once its forces are under 0.12 eV/Å and the next step promises under 0.03 eV, or once they are under 0.35 eV/Å and two steps have gained under 0.03 eV.", "check_against_measurements": {"summary": "This method failed its comparison with measurements on such contacts. Against 47 published barriers of cleanly laid contacts on III–V crystals, nearly all pure metals and two on an antimony-covered face, it was 0.30 eV off (root mean square), and 0.19 eV too low on average. The difference between two contacts on one crystal was 0.22 eV off, which is worse than the 0.17 eV of predicting none, though the difference between two semiconductors under one metal did beat that. These compounds, the ordered alloys and interface energies are unchecked. So these values are this method's, and aren't known to be a real contact's.", "properties": {}}, "notes": ["every interface is clean and at 0 K; the search lets the outer 3 to 4 Å of each crystal mix, which for a reactive metal can take up most or all of the contact, as that may be only 11 Å thick", "the search is short and can miss the lowest arrangement, and the barriers have no image lowering or band bending", "the k-mesh is shifted to leave out the zone's centre, so states at a band's very edge aren't sampled; a negative barrier means that the Fermi level lies in the band, and its size is rough", "VASP supplied the band edges' small steps from the k-mesh to the true extrema, and the spin–orbit shift"], "electron_barrier_eV": 0.99, "hole_barrier_eV": 0.58, "hse06_band_gap_eV": 1.57, "interface_energy_J_per_m2": 0.71, "interface_energy_with_no_reservoir_J_per_m2": 0.83, "values_are": "means over the cells", "cells_without_a_result": 0, "barrier_standard_error_eV": 0.08, "barrier_standard_error_is": "from the 0.14 eV by which such a contact's cells usually scatter", "chemical_potentials_against_the_elements_eV": {"Al": -0.28, "Sb": -0.26, "Pd": -0.52}, "cells": [{"contact_face": "(100)", "contact_strains_percent": [0.5, -5.3], "area_angstrom2": 81.0, "formula": "Al39Pd22Sb79", "electron_barrier_eV": 0.92, "hole_barrier_eV": 0.65, "interface_energy_J_per_m2": 0.62, "k_mesh": [4, 2, 1], "largest_force_eV_per_angstrom": 0.048, "relaxation_settled": true, "thickest_mixed_layer_angstrom": 0.9, "contact_atoms": 62, "contact_atoms_over_3.6_angstrom_from_the_semiconductors": 44, "structure_from_the_learned_potential": {"lattice_angstrom": [[0.0, 6.18, 0.0], [-13.11, 0.0, 0.0], [-6.165, 3.092, 45.34]], "species": ["Sb", "Sb", "Sb", "Sb", "Pd", "Pd", "Pd", "Pd", "Sb", "Sb", "Sb", "Sb", "Al", "Al", "Sb", "Al", "Sb", "Sb", "Pd", "Sb", "Al", "Sb", "Sb", "Al", "Al", "Sb", "Al", "Al", "Sb", "Sb", "Al", "Al", "Sb", "Sb", "Al", "Sb", "Al", "Al", "Al", "Al", "Sb", "Sb", "Sb", "Al", "Al", "Al", "Sb", "Sb", "Sb", "Al", "Al", "Al", "Sb", "Sb", "Sb", "Al", "Al", "Al", "Sb", "Sb", "Sb", "Al", "Al", "Al", "Sb", "Sb", "Sb", "Al", "Al", "Al", "Sb", "Sb", "Sb", "Sb", "Sb", "Al", "Al", "Sb", "Al", "Al", "Al", "Sb", "Sb", "Al", "Sb", "Pd", "Sb", "Sb", "Al", "Sb", "Al", "Al", "Sb", "Sb", "Sb", "Sb", "Pd", "Pd", "Pd", "Pd", "Sb", "Sb", "Sb", "Sb", "Sb", "Sb", "Sb", "Sb", "Pd", "Pd", "Pd", "Pd", "Sb", "Sb", "Sb", "Sb", "Sb", "Sb", "Sb", "Sb", "Pd", "Pd", "Pd", "Pd", "Sb", "Sb", "Sb", "Sb", "Sb", "Sb", "Sb", "Sb", "Pd", "Pd", "Pd", "Pd", "Sb", "Sb", "Sb", "Sb"], "cartesian_positions_angstrom": [[-8.639, 4.617, -17.973], [-11.917, 2.957, -17.93], [-5.356, 3.065, -17.906], [-2.104, 4.651, -17.836], [-6.247, 5.449, -17.254], [-12.726, 5.284, -17.025], [-9.554, 2.292, -16.993], [-2.893, 2.317, -16.953], [-0.518, 1.416, -16.292], [-3.964, 0.019, -16.28], [-7.093, 1.571, -16.235], [-10.267, 6.108, -16.178], [-10.782, 2.768, -14.665], [-2.199, 2.987, -14.528], [-13.093, 4.604, -14.381], [-6.63, 3.146, -14.15], [-8.894, 4.62, -14.051], [-4.329, 4.537, -13.993], [-12.97, 1.932, -13.808], [-2.177, 1.551, -12.119], [-13.066, 6.123, -12.103], [-10.887, 1.569, -12.04], [-6.578, 1.566, -11.98], [-4.373, 0.035, -11.935], [-8.765, 6.176, -11.921], [-0.01, 4.627, -9.888], [-2.18, 3.076, -9.893], [-10.935, 3.104, -9.843], [-4.358, 4.633, -9.8], [-8.738, 4.628, -9.769], [-6.552, 3.097, -9.784], [-0.008, 6.166, -7.671], [-2.172, 1.559, -7.678], [-10.942, 1.548, -7.663], [-4.35, 6.189, -7.627], [-6.545, 1.533, -7.63], [-8.75, 0.022, -7.617], [-10.925, 3.09, -5.463], [-6.555, 3.09, -5.463], [-2.185, 3.09, -5.463], [-13.11, 4.635, -5.463], [-8.74, 4.635, -5.463], [-4.37, 4.635, -5.463], [-8.74, 0.0, -3.278], [-4.37, 0.0, -3.278], [-13.11, 0.0, -3.278], [-10.925, 1.545, -3.278], [-6.555, 1.545, -3.278], [-2.185, 1.545, -3.278], [-6.555, 3.09, -1.092], [-2.185, 3.09, -1.092], [-10.925, 3.09, -1.092], [-8.74, 4.635, -1.092], [-4.37, 4.635, -1.092], [0.0, 4.635, -1.092], [-4.37, 0.0, 1.092], [-13.11, 0.0, 1.092], [-8.74, 0.0, 1.092], [-6.555, 1.545, 1.092], [-2.185, 1.545, 1.092], [-10.925, 1.545, 1.092], [-2.185, 3.09, 3.278], [-10.925, 3.09, 3.278], [-6.555, 3.09, 3.278], [-4.37, 4.635, 3.278], [0.0, 4.635, 3.278], [-8.74, 4.635, 3.278], [-13.11, 0.0, 5.463], [-8.74, 0.0, 5.463], [-4.37, 0.0, 5.463], [-2.185, 1.545, 5.463], [-10.925, 1.545, 5.463], [-6.555, 1.545, 5.463], [-13.106, 4.609, 7.607], [-4.386, 4.62, 7.628], [-2.193, 3.092, 7.623], [-10.909, 3.091, 7.65], [-8.73, 4.629, 7.684], [-6.57, 3.061, 7.686], [-13.084, 6.168, 9.746], [-4.376, 0.033, 9.754], [-2.16, 1.55, 9.81], [-10.959, 1.558, 9.853], [-8.783, 6.114, 9.91], [-6.568, 1.546, 9.926], [-8.882, 1.917, 11.625], [-4.411, 4.531, 11.811], [-12.953, 4.604, 11.869], [-2.112, 3.138, 11.972], [-8.747, 4.598, 12.191], [-6.543, 2.975, 12.342], [-11.058, 2.759, 12.49], [-11.586, 6.095, 13.998], [-1.647, 1.557, 14.053], [-4.78, 6.182, 14.099], [-8.222, 1.407, 14.111], [-5.847, 2.303, 14.768], [-12.298, 2.282, 14.813], [-9.123, 5.272, 14.842], [-2.494, 5.433, 15.076], [-6.639, 4.636, 15.654], [-3.389, 3.051, 15.723], [-9.936, 2.948, 15.748], [-0.101, 4.603, 15.796], [-6.655, 1.552, 17.329], [-0.108, 1.561, 17.33], [-9.939, 6.037, 17.32], [-3.412, 6.1, 17.471], [-9.089, 2.235, 18.221], [-2.538, 2.296, 18.224], [-5.845, 5.337, 18.208], [-12.355, 5.356, 18.238], [-11.51, 2.964, 19.112], [-4.97, 2.974, 19.113], [-8.25, 4.616, 19.108], [-1.657, 4.642, 19.151], [-8.232, 1.53, 20.68], [-1.683, 1.562, 20.682], [-11.515, 6.073, 20.697], [-4.976, 6.05, 20.69], [-5.814, 2.251, 21.581], [-12.369, 2.274, 21.573], [-9.092, 5.341, 21.578], [-2.539, 5.363, 21.59], [-9.934, 2.962, 22.467], [-3.395, 2.983, 22.461], [-6.675, 4.618, 22.479], [-0.113, 4.652, 22.479], [-6.655, 1.529, 24.051], [-0.139, 1.557, 24.011], [-9.938, 6.073, 24.042], [-3.399, 6.064, 24.045], [-9.057, 2.254, 24.951], [-2.548, 2.273, 24.924], [-5.815, 5.331, 24.939], [-12.365, 5.393, 24.937], [-11.493, 3.015, 25.686], [-4.969, 2.952, 25.834], [-8.252, 4.654, 25.829], [-1.688, 4.662, 25.83]]}, "structure_relaxed_in_r2scan": {"lattice_angstrom": [[0.0, 6.18, 0.0], [-13.11, 0.0, 0.0], [-6.192, 3.136, 45.257]], "species": ["Sb", "Sb", "Sb", "Sb", "Pd", "Pd", "Pd", "Pd", "Sb", "Sb", "Sb", "Sb", "Al", "Al", "Sb", "Al", "Sb", "Sb", "Pd", "Sb", "Al", "Sb", "Sb", "Al", "Al", "Sb", "Al", "Al", "Sb", "Sb", "Al", "Al", "Sb", "Sb", "Al", "Sb", "Al", "Al", "Al", "Al", "Sb", "Sb", "Sb", "Al", "Al", "Al", "Sb", "Sb", "Sb", "Al", "Al", "Al", "Sb", "Sb", "Sb", "Al", "Al", "Al", "Sb", "Sb", "Sb", "Al", "Al", "Al", "Sb", "Sb", "Sb", "Al", "Al", "Al", "Sb", "Sb", "Sb", "Sb", "Sb", "Al", "Al", "Sb", "Al", "Al", "Al", "Sb", "Sb", "Al", "Sb", "Pd", "Sb", "Sb", "Al", "Sb", "Al", "Al", "Sb", "Sb", "Sb", "Sb", "Pd", "Pd", "Pd", "Pd", "Sb", "Sb", "Sb", "Sb", "Sb", "Sb", "Sb", "Sb", "Pd", "Pd", "Pd", "Pd", "Sb", "Sb", "Sb", "Sb", "Sb", "Sb", "Sb", "Sb", "Pd", "Pd", "Pd", "Pd", "Sb", "Sb", "Sb", "Sb", "Sb", "Sb", "Sb", "Sb", "Pd", "Pd", "Pd", "Pd", "Sb", "Sb", "Sb", "Sb"], "cartesian_positions_angstrom": [[-8.641, 4.582, -17.931], [-11.929, 2.882, -17.928], [-5.365, 3.019, -17.885], [-2.099, 4.626, -17.82], [-6.257, 5.424, -17.223], [-12.716, 5.244, -17.016], [-9.566, 2.253, -16.971], [-2.887, 2.28, -16.957], [-0.528, 1.366, -16.237], [-3.974, 0.003, -16.273], [-7.123, 1.559, -16.184], [-10.29, 6.076, -16.192], [-10.77, 2.742, -14.642], [-2.215, 2.977, -14.539], [-13.084, 4.529, -14.402], [-6.64, 3.2, -14.156], [-8.937, 4.617, -14.032], [-4.328, 4.551, -13.976], [-12.934, 1.883, -13.76], [-2.174, 1.571, -12.124], [-13.056, 6.107, -12.157], [-10.878, 1.58, -12.005], [-6.581, 1.6, -11.98], [-4.373, 0.074, -11.945], [-8.76, 6.206, -11.924], [-0.011, 4.656, -9.901], [-2.173, 3.091, -9.904], [-10.938, 3.127, -9.84], [-4.36, 4.646, -9.809], [-8.734, 4.638, -9.776], [-6.549, 3.109, -9.787], [-0.007, 6.179, -7.676], [-2.177, 1.567, -7.678], [-10.938, 1.558, -7.659], [-4.351, 6.191, -7.633], [-6.545, 1.542, -7.628], [-8.746, 0.024, -7.624], [-10.925, 3.09, -5.463], [-6.555, 3.09, -5.463], [-2.185, 3.09, -5.463], [-13.11, 4.635, -5.463], [-8.74, 4.635, -5.463], [-4.37, 4.635, -5.463], [-8.74, 0.0, -3.278], [-4.37, 0.0, -3.278], [-13.11, 0.0, -3.278], [-10.925, 1.545, -3.278], [-6.555, 1.545, -3.278], [-2.185, 1.545, -3.278], [-6.555, 3.09, -1.092], [-2.185, 3.09, -1.092], [-10.925, 3.09, -1.092], [-8.74, 4.635, -1.092], [-4.37, 4.635, -1.092], [0.0, 4.635, -1.092], [-4.37, 0.0, 1.092], [-13.11, 0.0, 1.092], [-8.74, 0.0, 1.092], [-6.555, 1.545, 1.092], [-2.185, 1.545, 1.092], [-10.925, 1.545, 1.092], [-2.185, 3.09, 3.278], [-10.925, 3.09, 3.278], [-6.555, 3.09, 3.278], [-4.37, 4.635, 3.278], [0.0, 4.635, 3.278], [-8.74, 4.635, 3.278], [-13.11, 0.0, 5.463], [-8.74, 0.0, 5.463], [-4.37, 0.0, 5.463], [-2.185, 1.545, 5.463], [-10.925, 1.545, 5.463], [-6.555, 1.545, 5.463], [-13.112, 4.625, 7.616], [-4.385, 4.636, 7.636], [-2.192, 3.105, 7.625], [-10.903, 3.114, 7.65], [-8.728, 4.658, 7.7], [-6.576, 3.075, 7.697], [-13.083, 6.201, 9.761], [-4.375, 0.065, 9.775], [-2.161, 1.586, 9.811], [-10.965, 1.577, 9.827], [-8.792, 6.097, 9.972], [-6.572, 1.57, 9.937], [-8.913, 1.873, 11.589], [-4.413, 4.546, 11.812], [-12.913, 4.612, 11.872], [-2.1, 3.191, 11.986], [-8.767, 4.528, 12.232], [-6.527, 2.973, 12.364], [-11.073, 2.74, 12.474], [-11.555, 6.082, 14.031], [-1.611, 1.567, 14.03], [-4.757, 6.186, 14.11], [-8.205, 1.373, 14.073], [-5.846, 2.287, 14.796], [-12.277, 2.262, 14.814], [-9.124, 5.25, 14.856], [-2.475, 5.434, 15.073], [-6.63, 4.635, 15.668], [-3.368, 3.028, 15.731], [-9.913, 2.889, 15.771], [-0.09, 4.595, 15.784], [-6.691, 1.539, 17.334], [-0.127, 1.544, 17.341], [-9.972, 5.992, 17.313], [-3.438, 6.066, 17.456], [-9.109, 2.204, 18.23], [-2.558, 2.288, 18.213], [-5.859, 5.316, 18.201], [-12.378, 5.332, 18.236], [-11.52, 2.942, 19.105], [-4.976, 2.944, 19.108], [-8.26, 4.603, 19.098], [-1.672, 4.642, 19.166], [-8.231, 1.544, 20.677], [-1.677, 1.571, 20.647], [-11.517, 6.058, 20.675], [-4.966, 6.051, 20.65], [-5.816, 2.251, 21.566], [-12.372, 2.27, 21.55], [-9.101, 5.341, 21.549], [-2.544, 5.361, 21.566], [-9.951, 2.963, 22.462], [-3.4, 2.97, 22.437], [-6.685, 4.636, 22.438], [-0.128, 4.663, 22.47], [-6.658, 1.527, 24.017], [-0.135, 1.564, 23.953], [-9.94, 6.047, 24.003], [-3.395, 6.045, 24.008], [-9.058, 2.242, 24.91], [-2.54, 2.257, 24.876], [-5.808, 5.312, 24.879], [-12.36, 5.393, 24.9], [-11.477, 2.994, 25.653], [-4.944, 2.924, 25.79], [-8.225, 4.647, 25.776], [-1.68, 4.649, 25.773]]}}, {"contact_face": "(100)", "contact_strains_percent": [0.5, -5.3], "area_angstrom2": 81.0, "formula": "Al42Pd20Sb82", "electron_barrier_eV": 0.93, "hole_barrier_eV": 0.64, "interface_energy_J_per_m2": 0.84, "k_mesh": [4, 2, 1], "largest_force_eV_per_angstrom": 0.027, "relaxation_settled": true, "thickest_mixed_layer_angstrom": 0.0, "contact_atoms": 60, "contact_atoms_over_3.6_angstrom_from_the_semiconductors": 47, "structure_from_the_learned_potential": {"lattice_angstrom": [[0.0, 6.18, 0.0], [-13.11, 0.0, 0.0], [1.113, -0.845, 47.805]], "species": ["Sb", "Sb", "Sb", "Sb", "Pd", "Pd", "Pd", "Pd", "Sb", "Sb", "Sb", "Sb", "Al", "Sb", "Al", "Sb", "Al", "Sb", "Sb", "Al", "Al", "Sb", "Sb", "Al", "Al", "Sb", "Sb", "Sb", "Al", "Al", "Sb", "Al", "Al", "Sb", "Al", "Sb", "Al", "Al", "Al", "Sb", "Sb", "Sb", "Al", "Al", "Al", "Sb", "Sb", "Sb", "Al", "Al", "Al", "Sb", "Sb", "Sb", "Al", "Al", "Al", "Sb", "Sb", "Sb", "Al", "Al", "Al", "Sb", "Sb", "Sb", "Al", "Al", "Al", "Sb", "Sb", "Sb", "Sb", "Al", "Sb", "Al", "Al", "Sb", "Sb", "Al", "Al", "Sb", "Al", "Sb", "Al", "Sb", "Al", "Sb", "Al", "Sb", "Sb", "Al", "Sb", "Al", "Sb", "Al", "Sb", "Sb", "Sb", "Sb", "Pd", "Pd", "Pd", "Pd", "Sb", "Sb", "Sb", "Sb", "Sb", "Sb", "Sb", "Sb", "Pd", "Pd", "Pd", "Pd", "Sb", "Sb", "Sb", "Sb", "Sb", "Sb", "Sb", "Sb", "Pd", "Pd", "Pd", "Pd", "Sb", "Sb", "Sb", "Sb", "Sb", "Sb", "Sb", "Sb", "Pd", "Pd", "Pd", "Pd", "Sb", "Sb", "Sb", "Sb"], "cartesian_positions_angstrom": [[-3.963, 0.349, -18.211], [-2.408, 3.388, -18.132], [-10.505, 0.296, -17.915], [-8.99, 3.263, -17.851], [-4.86, 2.648, -17.486], [-1.619, 5.771, -17.457], [-8.126, 5.642, -16.971], [-11.474, 2.605, -17.003], [-5.592, 4.954, -16.565], [-12.472, 4.957, -16.52], [-7.058, 1.804, -16.317], [-0.893, 1.839, -16.314], [-10.88, 3.034, -14.543], [-8.756, 4.738, -14.391], [-2.002, 3.077, -14.171], [-4.379, 4.418, -14.049], [-6.728, 3.059, -13.948], [-12.962, 4.59, -13.758], [-10.836, 1.627, -12.162], [-8.796, 6.111, -12.089], [-4.366, 6.166, -11.996], [-2.206, 1.558, -11.989], [-6.602, 1.42, -11.911], [-13.04, 0.197, -11.857], [-10.906, 3.093, -9.898], [-8.74, 4.63, -9.86], [-13.087, 4.65, -9.815], [-4.378, 4.625, -9.814], [-6.567, 3.071, -9.802], [-2.183, 3.118, -9.81], [-10.92, 1.563, -7.685], [-8.753, 6.173, -7.661], [-4.37, 6.189, -7.638], [-2.174, 1.546, -7.648], [-13.094, 6.189, -7.629], [-6.562, 1.536, -7.626], [-10.925, 3.09, -5.463], [-6.555, 3.09, -5.463], [-2.185, 3.09, -5.463], [-13.11, 4.635, -5.463], [-8.74, 4.635, -5.463], [-4.37, 4.635, -5.463], [-8.74, 0.0, -3.278], [-4.37, 0.0, -3.278], [-13.11, 0.0, -3.278], [-10.925, 1.545, -3.278], [-6.555, 1.545, -3.278], [-2.185, 1.545, -3.278], [-6.555, 3.09, -1.092], [-2.185, 3.09, -1.092], [-10.925, 3.09, -1.092], [-8.74, 4.635, -1.092], [-4.37, 4.635, -1.092], [0.0, 4.635, -1.092], [-4.37, 0.0, 1.092], [-13.11, 0.0, 1.092], [-8.74, 0.0, 1.092], [-6.555, 1.545, 1.092], [-2.185, 1.545, 1.092], [-10.925, 1.545, 1.092], [-2.185, 3.09, 3.278], [-10.925, 3.09, 3.278], [-6.555, 3.09, 3.278], [-4.37, 4.635, 3.278], [0.0, 4.635, 3.278], [-8.74, 4.635, 3.278], [-13.11, 0.0, 5.463], [-8.74, 0.0, 5.463], [-4.37, 0.0, 5.463], [-2.185, 1.545, 5.463], [-10.925, 1.545, 5.463], [-6.555, 1.545, 5.463], [-8.748, 4.628, 7.631], [-2.176, 3.105, 7.618], [-4.37, 4.633, 7.651], [-6.561, 3.09, 7.642], [-10.933, 3.078, 7.666], [-13.102, 4.645, 7.677], [-2.179, 1.55, 9.786], [-8.764, 6.156, 9.814], [-4.376, 6.191, 9.822], [-6.567, 1.528, 9.824], [-13.097, 6.189, 9.874], [-10.931, 1.545, 9.878], [-2.099, 3.256, 11.828], [-8.792, 4.487, 11.92], [-6.544, 3.077, 12.0], [-4.374, 4.649, 12.026], [-11.023, 3.028, 12.115], [-13.052, 4.735, 12.136], [-1.963, 1.534, 13.794], [-8.929, 0.038, 13.863], [-6.619, 1.408, 14.092], [-4.221, 0.131, 14.119], [-11.032, 1.578, 14.392], [-13.113, 5.996, 14.587], [-1.552, 2.682, 16.371], [-3.089, 5.64, 16.433], [-7.744, 2.6, 16.473], [-9.197, 5.611, 16.446], [-0.509, 5.035, 16.912], [-10.248, 1.816, 17.069], [-3.744, 1.765, 17.479], [-6.968, 4.853, 17.517], [-11.217, 4.212, 17.871], [-12.724, 1.145, 17.883], [-6.149, 1.028, 18.202], [-4.59, 4.092, 18.213], [-9.499, 1.105, 19.602], [-2.87, 1.007, 19.824], [-7.923, 4.101, 19.839], [-1.291, 4.2, 19.552], [-10.356, 4.901, 20.478], [-3.733, 4.827, 20.624], [-7.051, 1.732, 20.632], [-0.439, 1.818, 20.466], [-6.181, 5.559, 21.542], [-12.757, 5.622, 21.372], [-4.621, 2.478, 21.503], [-11.15, 2.538, 21.42], [-9.482, 5.589, 22.988], [-2.905, 5.6, 23.038], [-7.87, 2.474, 23.078], [-1.322, 2.537, 22.937], [-10.31, 1.79, 23.899], [-3.755, 1.787, 23.915], [-7.058, 4.854, 23.977], [-0.457, 4.901, 23.851], [-4.615, 4.15, 24.798], [-11.149, 4.164, 24.819], [-6.19, 1.037, 24.887], [-12.747, 1.103, 24.743], [-9.472, 1.046, 26.377], [-2.872, 1.09, 26.32], [-7.883, 4.115, 26.444], [-1.331, 4.185, 26.284], [-10.28, 4.863, 27.321], [-3.769, 4.924, 27.21], [-7.076, 1.752, 27.367], [-0.448, 1.844, 27.205], [-6.234, 5.547, 28.258], [-12.709, 5.651, 27.989], [-4.636, 2.557, 27.982], [-11.119, 2.464, 28.197]]}, "structure_relaxed_in_r2scan": {"lattice_angstrom": [[0.0, 6.18, 0.0], [-13.11, 0.0, 0.0], [1.128, -0.865, 47.753]], "species": ["Sb", "Sb", "Sb", "Sb", "Pd", "Pd", "Pd", "Pd", "Sb", "Sb", "Sb", "Sb", "Al", "Sb", "Al", "Sb", "Al", "Sb", "Sb", "Al", "Al", "Sb", "Sb", "Al", "Al", "Sb", "Sb", "Sb", "Al", "Al", "Sb", "Al", "Al", "Sb", "Al", "Sb", "Al", "Al", "Al", "Sb", "Sb", "Sb", "Al", "Al", "Al", "Sb", "Sb", "Sb", "Al", "Al", "Al", "Sb", "Sb", "Sb", "Al", "Al", "Al", "Sb", "Sb", "Sb", "Al", "Al", "Al", "Sb", "Sb", "Sb", "Al", "Al", "Al", "Sb", "Sb", "Sb", "Sb", "Al", "Sb", "Al", "Al", "Sb", "Sb", "Al", "Al", "Sb", "Al", "Sb", "Al", "Sb", "Al", "Sb", "Al", "Sb", "Sb", "Al", "Sb", "Al", "Sb", "Al", "Sb", "Sb", "Sb", "Sb", "Pd", "Pd", "Pd", "Pd", "Sb", "Sb", "Sb", "Sb", "Sb", "Sb", "Sb", "Sb", "Pd", "Pd", "Pd", "Pd", "Sb", "Sb", "Sb", "Sb", "Sb", "Sb", "Sb", "Sb", "Pd", "Pd", "Pd", "Pd", "Sb", "Sb", "Sb", "Sb", "Sb", "Sb", "Sb", "Sb", "Pd", "Pd", "Pd", "Pd", "Sb", "Sb", "Sb", "Sb"], "cartesian_positions_angstrom": [[-3.981, 0.333, -18.172], [-2.413, 3.372, -18.139], [-10.545, 0.248, -17.918], [-9.004, 3.253, -17.844], [-4.852, 2.636, -17.449], [-1.647, 5.747, -17.437], [-8.146, 5.634, -16.99], [-11.474, 2.58, -17.015], [-5.61, 4.959, -16.552], [-12.501, 4.924, -16.536], [-7.065, 1.79, -16.322], [-0.906, 1.831, -16.317], [-10.868, 3.001, -14.58], [-8.778, 4.75, -14.392], [-2.013, 3.102, -14.194], [-4.394, 4.428, -14.042], [-6.746, 3.061, -13.955], [-12.941, 4.573, -13.76], [-10.824, 1.636, -12.16], [-8.792, 6.107, -12.074], [-4.36, 6.188, -11.999], [-2.195, 1.58, -11.996], [-6.605, 1.436, -11.901], [-13.032, 0.203, -11.874], [-10.904, 3.098, -9.9], [-8.735, 4.625, -9.845], [-13.085, 4.664, -9.815], [-4.377, 4.637, -9.817], [-6.56, 3.076, -9.796], [-2.179, 3.131, -9.821], [-10.922, 1.563, -7.682], [-8.749, 6.178, -7.659], [-4.364, 6.19, -7.639], [-2.175, 1.555, -7.652], [-13.097, 6.191, -7.628], [-6.557, 1.536, -7.622], [-10.925, 3.09, -5.463], [-6.555, 3.09, -5.463], [-2.185, 3.09, -5.463], [-13.11, 4.635, -5.463], [-8.74, 4.635, -5.463], [-4.37, 4.635, -5.463], [-8.74, 0.0, -3.278], [-4.37, 0.0, -3.278], [-13.11, 0.0, -3.278], [-10.925, 1.545, -3.278], [-6.555, 1.545, -3.278], [-2.185, 1.545, -3.278], [-6.555, 3.09, -1.092], [-2.185, 3.09, -1.092], [-10.925, 3.09, -1.092], [-8.74, 4.635, -1.092], [-4.37, 4.635, -1.092], [0.0, 4.635, -1.092], [-4.37, 0.0, 1.092], [-13.11, 0.0, 1.092], [-8.74, 0.0, 1.092], [-6.555, 1.545, 1.092], [-2.185, 1.545, 1.092], [-10.925, 1.545, 1.092], [-2.185, 3.09, 3.278], [-10.925, 3.09, 3.278], [-6.555, 3.09, 3.278], [-4.37, 4.635, 3.278], [0.0, 4.635, 3.278], [-8.74, 4.635, 3.278], [-13.11, 0.0, 5.463], [-8.74, 0.0, 5.463], [-4.37, 0.0, 5.463], [-2.185, 1.545, 5.463], [-10.925, 1.545, 5.463], [-6.555, 1.545, 5.463], [-8.746, 4.63, 7.633], [-2.18, 3.105, 7.622], [-4.372, 4.64, 7.652], [-6.558, 3.089, 7.648], [-10.932, 3.083, 7.669], [-13.107, 4.648, 7.678], [-2.18, 1.559, 9.791], [-8.76, 6.154, 9.824], [-4.375, 6.196, 9.834], [-6.569, 1.533, 9.833], [-13.098, 6.2, 9.88], [-10.926, 1.546, 9.877], [-2.089, 3.249, 11.856], [-8.795, 4.506, 11.939], [-6.544, 3.083, 12.017], [-4.366, 4.648, 12.025], [-11.022, 3.034, 12.119], [-13.047, 4.747, 12.137], [-1.95, 1.499, 13.81], [-8.94, 0.033, 13.918], [-6.617, 1.394, 14.092], [-4.226, 0.114, 14.142], [-11.032, 1.603, 14.419], [-13.076, 5.967, 14.623], [-1.557, 2.698, 16.371], [-3.073, 5.622, 16.448], [-7.748, 2.622, 16.46], [-9.185, 5.641, 16.511], [-0.488, 5.041, 16.94], [-10.254, 1.831, 17.1], [-3.742, 1.77, 17.467], [-6.929, 4.875, 17.5], [-11.194, 4.241, 17.886], [-12.733, 1.17, 17.897], [-6.153, 1.059, 18.198], [-4.575, 4.098, 18.21], [-9.501, 1.114, 19.625], [-2.854, 0.993, 19.816], [-7.948, 4.1, 19.808], [-1.297, 4.221, 19.578], [-10.352, 4.916, 20.502], [-3.744, 4.801, 20.622], [-7.054, 1.716, 20.613], [-0.453, 1.835, 20.49], [-6.169, 5.51, 21.535], [-12.755, 5.63, 21.377], [-4.648, 2.426, 21.505], [-11.162, 2.55, 21.417], [-9.464, 5.57, 22.991], [-2.897, 5.592, 23.027], [-7.895, 2.466, 23.053], [-1.351, 2.528, 22.949], [-10.315, 1.783, 23.877], [-3.767, 1.784, 23.914], [-7.054, 4.842, 23.962], [-0.468, 4.904, 23.834], [-4.623, 4.158, 24.791], [-11.178, 4.166, 24.783], [-6.19, 1.047, 24.848], [-12.736, 1.112, 24.722], [-9.482, 1.021, 26.34], [-2.862, 1.12, 26.307], [-7.89, 4.106, 26.419], [-1.347, 4.223, 26.256], [-10.295, 4.834, 27.264], [-3.766, 4.924, 27.206], [-7.09, 1.724, 27.318], [-0.451, 1.856, 27.167], [-6.228, 5.531, 28.209], [-12.686, 5.654, 27.973], [-4.666, 2.541, 27.974], [-11.126, 2.437, 28.142]]}}, {"contact_face": "(110)", "contact_strains_percent": [-5.3, -5.3], "area_angstrom2": 54.0, "formula": "Al26Pd16Sb51", "electron_barrier_eV": 1.14, "hole_barrier_eV": 0.43, "interface_energy_J_per_m2": 0.67, "rough_electron_barriers_at_the_semiconductors_upper_and_lower_faces_from_the_field_in_its_middle_eV": [1.24, 1.03], "k_mesh": [4, 4, 1], "largest_force_eV_per_angstrom": 0.092, "relaxation_settled": true, "thickest_mixed_layer_angstrom": 0.0, "contact_atoms": 41, "contact_atoms_over_3.6_angstrom_from_the_semiconductors": 30, "structure_from_the_learned_potential": {"lattice_angstrom": [[0.0, 6.18, 0.0], [-8.74, 0.0, 0.0], [1.795, 0.489, 45.132]], "species": ["Sb", "Sb", "Pd", "Pd", "Pd", "Sb", "Sb", "Sb", "Pd", "Pd", "Al", "Sb", "Al", "Sb", "Sb", "Al", "Sb", "Al", "Al", "Al", "Sb", "Sb", "Al", "Al", "Sb", "Sb", "Al", "Al", "Sb", "Sb", "Al", "Al", "Sb", "Sb", "Al", "Al", "Sb", "Sb", "Al", "Al", "Sb", "Sb", "Al", "Al", "Sb", "Sb", "Sb", "Sb", "Al", "Al", "Al", "Al", "Sb", "Sb", "Al", "Sb", "Al", "Sb", "Sb", "Al", "Al", "Sb", "Pd", "Sb", "Pd", "Sb", "Pd", "Sb", "Sb", "Pd", "Pd", "Sb", "Sb", "Sb", "Sb", "Sb", "Pd", "Pd", "Sb", "Sb", "Sb", "Sb", "Pd", "Pd", "Sb", "Sb", "Sb", "Sb", "Pd", "Pd", "Sb", "Sb", "Sb"], "cartesian_positions_angstrom": [[-7.375, 2.412, -16.377], [-4.958, 0.989, -16.244], [-6.238, 4.867, -16.201], [-1.937, 4.847, -16.124], [-7.88, 0.482, -14.447], [-1.704, 1.06, -15.021], [-0.272, 4.233, -13.959], [-4.163, 4.474, -14.439], [-6.554, 3.195, -13.995], [-3.989, 1.804, -13.897], [-8.828, 6.231, -12.073], [-6.488, 1.47, -12.04], [-4.318, 6.03, -12.115], [-2.258, 1.577, -11.834], [-8.713, 4.656, -9.878], [-6.571, 3.052, -9.848], [-4.41, 4.614, -9.847], [-2.192, 3.172, -9.728], [-8.722, 6.163, -7.658], [-4.381, 6.179, -7.661], [-6.558, 1.545, -7.645], [-2.172, 1.525, -7.632], [-2.185, 3.09, -5.463], [-6.555, 3.09, -5.463], [-4.37, 4.635, -5.463], [0.0, 4.635, -5.463], [0.0, 0.0, -3.278], [-4.37, 0.0, -3.278], [-2.185, 1.545, -3.278], [-6.555, 1.545, -3.278], [-6.555, 3.09, -1.092], [-2.185, 3.09, -1.092], [0.0, 4.635, -1.092], [-4.37, 4.635, -1.092], [-4.37, 0.0, 1.092], [0.0, 0.0, 1.092], [-6.555, 1.545, 1.092], [-2.185, 1.545, 1.092], [-2.185, 3.09, 3.278], [-6.555, 3.09, 3.278], [-4.37, 4.635, 3.278], [0.0, 4.635, 3.278], [0.0, 0.0, 5.463], [-4.37, 0.0, 5.463], [-2.185, 1.545, 5.463], [-6.555, 1.545, 5.463], [-4.371, 4.632, 7.649], [-0.003, 4.637, 7.649], [-6.562, 3.091, 7.648], [-2.187, 3.086, 7.648], [-4.384, 0.008, 9.826], [0.001, 6.162, 9.85], [-2.183, 1.533, 9.832], [-6.566, 1.542, 9.834], [-2.224, 3.154, 11.955], [-4.407, 4.655, 12.017], [-6.543, 3.078, 12.022], [-8.733, 4.602, 12.044], [-2.257, 1.588, 14.106], [-8.748, 0.126, 14.096], [-4.381, 6.127, 14.255], [-6.531, 1.608, 14.261], [-7.967, 4.702, 15.83], [-4.091, 4.398, 16.457], [-2.489, 2.182, 16.681], [-1.444, 5.866, 16.742], [-6.453, 2.517, 16.747], [-6.714, 0.007, 17.63], [-0.16, 2.942, 17.694], [-4.595, 5.393, 19.062], [-0.159, 5.295, 19.07], [-3.393, 1.583, 19.086], [-5.782, 3.049, 19.242], [-0.126, 1.469, 20.228], [-2.385, 4.56, 20.254], [-5.534, 6.046, 21.51], [-2.326, 2.236, 21.512], [-6.741, 2.228, 21.591], [-7.955, 4.601, 21.551], [-2.33, 6.072, 22.689], [-4.519, 2.982, 22.792], [-7.721, 1.504, 23.969], [-4.512, 5.316, 23.978], [-0.172, 5.322, 23.993], [-1.374, 2.964, 23.991], [-4.492, 1.457, 25.193], [-6.722, 4.563, 25.212], [-1.09, 6.049, 26.483], [-6.716, 2.215, 26.382], [-2.3, 2.241, 26.422], [-3.523, 4.622, 26.486], [-6.677, 6.068, 27.685], [-0.131, 3.056, 27.671]]}, "structure_relaxed_in_r2scan": {"lattice_angstrom": [[0.0, 6.18, 0.0], [-8.74, 0.0, 0.0], [1.836, 0.545, 45.072]], "species": ["Sb", "Sb", "Pd", "Pd", "Pd", "Sb", "Sb", "Sb", "Pd", "Pd", "Al", "Sb", "Al", "Sb", "Sb", "Al", "Sb", "Al", "Al", "Al", "Sb", "Sb", "Al", "Al", "Sb", "Sb", "Al", "Al", "Sb", "Sb", "Al", "Al", "Sb", "Sb", "Al", "Al", "Sb", "Sb", "Al", "Al", "Sb", "Sb", "Al", "Al", "Sb", "Sb", "Sb", "Sb", "Al", "Al", "Al", "Al", "Sb", "Sb", "Al", "Sb", "Al", "Sb", "Sb", "Al", "Al", "Sb", "Pd", "Sb", "Pd", "Sb", "Pd", "Sb", "Sb", "Pd", "Pd", "Sb", "Sb", "Sb", "Sb", "Sb", "Pd", "Pd", "Sb", "Sb", "Sb", "Sb", "Pd", "Pd", "Sb", "Sb", "Sb", "Sb", "Pd", "Pd", "Sb", "Sb", "Sb"], "cartesian_positions_angstrom": [[-7.444, 2.425, -16.331], [-5.051, 1.008, -16.151], [-6.27, 4.857, -16.175], [-1.938, 4.788, -16.131], [-7.918, 0.47, -14.437], [-1.729, 0.989, -15.054], [-0.261, 4.223, -13.922], [-4.158, 4.39, -14.514], [-6.542, 3.208, -13.947], [-3.955, 1.792, -13.854], [-8.808, 6.263, -12.072], [-6.452, 1.458, -12.042], [-4.314, 5.974, -12.2], [-2.248, 1.591, -11.822], [-8.704, 4.664, -9.879], [-6.545, 3.063, -9.874], [-4.39, 4.652, -9.862], [-2.191, 3.18, -9.714], [-8.714, 6.171, -7.659], [-4.381, 6.196, -7.662], [-6.556, 1.564, -7.653], [-2.17, 1.528, -7.622], [-2.185, 3.09, -5.463], [-6.555, 3.09, -5.463], [-4.37, 4.635, -5.463], [0.0, 4.635, -5.463], [0.0, 0.0, -3.278], [-4.37, 0.0, -3.278], [-2.185, 1.545, -3.278], [-6.555, 1.545, -3.278], [-6.555, 3.09, -1.092], [-2.185, 3.09, -1.092], [0.0, 4.635, -1.092], [-4.37, 4.635, -1.092], [-4.37, 0.0, 1.092], [0.0, 0.0, 1.092], [-6.555, 1.545, 1.092], [-2.185, 1.545, 1.092], [-2.185, 3.09, 3.278], [-6.555, 3.09, 3.278], [-4.37, 4.635, 3.278], [0.0, 4.635, 3.278], [0.0, 0.0, 5.463], [-4.37, 0.0, 5.463], [-2.185, 1.545, 5.463], [-6.555, 1.545, 5.463], [-4.379, 4.633, 7.648], [-0.012, 4.633, 7.642], [-6.567, 3.092, 7.651], [-2.193, 3.085, 7.651], [-4.4, 0.017, 9.824], [-0.01, 6.167, 9.837], [-2.199, 1.534, 9.832], [-6.583, 1.547, 9.834], [-2.247, 3.147, 11.969], [-4.433, 4.654, 12.0], [-6.564, 3.058, 12.047], [-8.755, 4.605, 12.016], [-2.299, 1.573, 14.107], [-8.822, 0.074, 14.122], [-4.426, 6.106, 14.252], [-6.585, 1.564, 14.284], [-7.916, 4.704, 15.85], [-4.031, 4.431, 16.493], [-2.482, 2.176, 16.692], [-1.408, 5.861, 16.771], [-6.445, 2.515, 16.769], [-6.693, -0.028, 17.682], [-0.148, 2.965, 17.713], [-4.572, 5.389, 19.08], [-0.148, 5.308, 19.099], [-3.382, 1.568, 19.097], [-5.756, 3.04, 19.243], [-0.118, 1.489, 20.249], [-2.379, 4.589, 20.3], [-5.536, 6.048, 21.521], [-2.336, 2.243, 21.518], [-6.745, 2.237, 21.582], [-7.955, 4.621, 21.558], [-2.313, 6.098, 22.738], [-4.542, 2.995, 22.774], [-7.706, 1.501, 23.962], [-4.502, 5.324, 23.98], [-0.165, 5.32, 23.999], [-1.363, 2.948, 24.008], [-4.466, 1.466, 25.19], [-6.708, 4.571, 25.2], [-1.097, 6.019, 26.459], [-6.689, 2.226, 26.366], [-2.3, 2.21, 26.443], [-3.511, 4.605, 26.482], [-6.646, 6.082, 27.631], [-0.135, 3.044, 27.606]]}}], "notes_on_the_results": {"notes": ["the search could add or remove atoms at the chemical potentials given, as if from a reservoir, and the interface energy includes what that gained; had the two crystals been their only source, with pure elements left over, the same cells would give 0.83 J/m², or less if those elements reacted in turn"]}, "run_times": ["structure search with the learned potential PET-MAD, 3 runs (93 to 144 atoms): 460 to 675 s each on 16 vCPUs (AMD EPYC, Intel Xeon).", "r²SCAN relaxation in our DFT code, 3 runs (93 to 144 atoms): 102 to 145 s each on 16 vCPUs (AMD EPYC, Intel Xeon).", "r²SCAN single point in our DFT code (140 atoms): 537 s on 16 vCPUs (AMD EPYC).", "r²SCAN single point in our DFT code, 2 runs (93 to 144 atoms): 99 to 140 s each on 16 vCPUs (AMD EPYC)."]}